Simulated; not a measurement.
{"property": "core-level binding energies and their shifts (XPS)", "surface": "bare TiN(100)", "species": "What this step leaves on the surface.", "step": "Dissociative adsorption, on bare TiN(100): GaMe₃ dissociates at its bond to Me", "equation": "GaMe₃ → GaMe₂* + Me*", "notation": "A star marks what is bound to the surface. Me is methyl.", "molecules": ["GaMe₃, trimethylgallium (TMGa)"], "series": ["Core levels after a step on several surfaces: GaMe₃ dissociates at its bond to Me, changing the surface", "Core levels after a step on bare TiN(100): MMe₃ dissociates at its bond to Me, changing the central atom M", "Core levels after a step on bare TiN(100): GaL₃ dissociates at its bond to L, changing the ligand L"], "slab": "The slab was cut from the bulk crystal, with 4 atomic layers. The lowest 2 are held at the bulk's places. Here its cell has 52 Ti, 52 N, Ga, 3 C and 9 H in all, on 1.16 nm², which makes 0.86 of the added species per nm².", "definition": "A binding energy is the energy that takes one electron out of that atom's core shell, with the other electrons relaxed and the nuclei held, as in the main line of an X-ray photoelectron spectrum (XPS). It counts from the Fermi level. For a shift from a gas, the clean face's work function is added. A shift is this line less the other, so that a positive one is a higher binding energy. Its initial-state part is the change in the depth of the shell's Kohn–Sham level without a hole, and its final-state part is the rest, which is negative where the hole is better screened. Satellites, multiplets and vibrations are left out.", "method": "Plane-wave PAW DFT in VASP 6.6.1, in r²SCAN, RPBE and PBEsol, all on that one structure, with a cutoff of 450 eV, real-space projectors, Gaussian smearing of 0.15 eV, a Γ-centred 3×3 mesh, and the Coulomb kernel cut off across the vacuum. The PAW files are Ti_sv, N_GW, Ga_d, C and H. Each energy is the difference of two self-consistent total energies, with and without the hole (ΔSCF). The hole is spherical and has no spin, and the rest of the core is frozen. The runs have no spin. The electron goes to the Fermi level. Our own classical correction, for a charge and its mirror image with the calculated dipole, takes out the repulsion of the hole's periodic images. Charges are Bader's, from critic2, and count the hole's own. They're only a rough guide to a shift, since a hole makes its atom's basin swell, and the border between two atoms of one element moves easily. So a species' gain of Bader electrons overstates what the hole draws from the slab, most of all where its atom is bonded to the surface. A bond here is a distance within about 0.4 Å of the sum of two covalent radii.", "scale": "The calculation gives only differences, so each functional is made to match one measured line of each element, which no shift depends on: Ga 2p3/2 at 1116.4 eV from the Fermi level in gallium (as given by the X-Ray Data Booklet); C 1s at 290.84 eV in CH4 gas (as given by Wang and Chong, 2025); Ti 2p3/2 at 453.8 eV from the Fermi level in titanium (as given by the X-Ray Data Booklet); N 1s at 405.52 eV in NH3 gas (as given by Jana and Herbert, 2023).", "known_errors": "Our lab check was on faces of metals, clean and with atoms or small molecules. r²SCAN missed 19 measured shifts of the substrate's own top atoms by 0.07 eV on average, or 20% of their mean size (RPBE by 0.06 eV and PBEsol by 0.06 eV), and by 0.1 at most, and had the right sign in 15 of the 15 of 0.2 eV or more. It missed 34 binding energies by 0.20 eV on average, or 0.05% (RPBE by 0.26 eV and PBEsol by 0.27 eV), and by 0.7 at most. In a change of those from one species or surface to another it missed by 0.29 eV, or 23% of the changes' mean size. That met our own marks. It had no case like this one, with such a species on this sort of substrate, so these values' errors may be larger. The scale of Ga and Ti is set in a metallic crystal, and carries over to other materials less well. On such scales r²SCAN's binding energies of gases were off from measurements by -0.1 to +0.1 eV for Sn, -1.2 to -0.3 eV for Ti, -1.1 to -0.3 eV for Cr, +0.3 to +0.4 eV for Fe and +0.2 to +0.9 eV for Co (at most 0.3%), and no other element was tested. A distance between such a line and another element's has that error too, and shifts between like compounds should be surer. On the molecules by which we chose the PAW files, r²SCAN's shifts differed on average from those of all-electron PySCF, whose whole core relaxes, by 0.04 eV for Ga (2%; 4 molecules; 0.29 eV in the final-state part alone), 0.05 eV for C (1%; 10 molecules; 0.03 eV in the final-state part alone), 0.09 eV for Ti (3%; 3 molecules; 0.10 eV in the final-state part alone) and 0.04 eV for N (1%; 8 molecules; 0.02 eV in the final-state part alone). In tests on Al, Cu or Ru, a line moved by 0.02 eV on average and 0.07 at most with the holes twice as far apart, at the same coverage (6 holes, in PBEsol); by 0.01 eV on average and 0.02 at most with a finer k-mesh (6 holes, in PBEsol); by 0.04 eV on average and 0.14 at most with a cutoff of 600 eV and exact projectors (6 holes, in r²SCAN). At the top of a tall species the holes' distance moved one by 0.11 eV. No thicker slab of a metal was tested. No shift of a surface species from a free molecule was checked against measurements, and such a one also has the error of the face's vacuum level. The lines are for this coverage, and include the field of the species in the other cells. In three PBEsol tests outside metals, a quarter of the coverage moved a line by 0.14 to 0.37 eV, or 14 to 27% of the species' change to the vacuum level. A line also depends on its structure: bonds 0.02 Å shorter moved one molecule's Hf 4f by 0.22 eV.", "doubts_on_the_structure": ["The program warned of the electronic state or energy of the path's end (density in vacuum)."], "substrate": {"about": "Its own lines are of a hole in a supercell of 128 atoms of the bulk crystal, at the slab's calculated lattice. The scales' crystals have lattices of their own, so even a pure metal's line can differ a little from the one that sets its scale.", "binding_energy_eV": {"Ti 2p3/2": {"r²SCAN": 454.73, "RPBE": 454.75, "PBEsol": 454.76}, "N 1s": {"r²SCAN": 397.22, "RPBE": 397.22, "PBEsol": 397.43}}, "clean_face's_work_function_eV": {"r²SCAN": 2.71, "RPBE": 2.63, "PBEsol": 2.91}, "work_function_with_the_species_in_r²SCAN_eV": 3.49}, "lines": [{"line": "Ga 2p3/2", "atom": "Ga1", "which_is": "Ga in C2H6Ga, bonded to 2 C, and to N and Ti of the surface", "atoms_like_it_with_itself": 1, "bond_lengths_ang": {"C": [2.03, 2.03], "surface N": [2.14], "surface Ti": [2.6]}, "height_over_the_clean_face's_outermost_heavy_atom_ang": 2.0, "binding_energy_eV": {"r²SCAN": 1116.27, "RPBE": 1116.2, "PBEsol": 1116.18}, "shifts": [{"from": "free GaMe3's Ga bonded to 3 C", "eV": {"r²SCAN": -4.18, "RPBE": -4.18, "PBEsol": -3.98}, "initial-state_part_in_r²SCAN_eV": -1.13, "final-state_part_in_r²SCAN_eV": -3.05}], "in_r²SCAN": {"bader_charge_without_and_with_the_hole_e": [0.68, 0.81], "species'_gain_of_bader_electrons_with_the_hole": 0.78, "correction_for_the_hole's_images_already_included_eV": -0.01}}, {"line": "C 1s", "atom": "C2", "which_is": "C in CH3, bonded to 3 H, and to Ti of the surface", "atoms_like_it_with_itself": 1, "bond_lengths_ang": {"H": [1.1, 1.1, 1.1], "surface Ti": [2.15]}, "height_over_the_clean_face's_outermost_heavy_atom_ang": 2.3, "binding_energy_eV": {"r²SCAN": 283.08, "RPBE": 283.08, "PBEsol": 283.07}, "shifts": [{"from": "free GaMe3's C bonded to 3 H and Ga", "eV": {"r²SCAN": -3.78, "RPBE": -3.85, "PBEsol": -3.7}, "initial-state_part_in_r²SCAN_eV": -1.45, "final-state_part_in_r²SCAN_eV": -2.33}], "in_r²SCAN": {"bader_charge_without_and_with_the_hole_e": [-0.41, -1.21], "species'_gain_of_bader_electrons_with_the_hole": 0.53, "correction_for_the_hole's_images_already_included_eV": -0.05}}, {"line": "C 1s", "atom": "C3", "which_is": "C in C2H6Ga, bonded to 3 H and Ga", "atoms_like_it_with_itself": 2, "bond_lengths_ang": {"H": [1.09, 1.09, 1.1], "Ga": [2.03]}, "height_over_the_clean_face's_outermost_heavy_atom_ang": 2.7, "binding_energy_eV": {"r²SCAN": 284.08, "RPBE": 284.06, "PBEsol": 284.08}, "shifts": [{"from": "free GaMe3's C bonded to 3 H and Ga", "eV": {"r²SCAN": -2.79, "RPBE": -2.87, "PBEsol": -2.69}, "initial-state_part_in_r²SCAN_eV": -0.43, "final-state_part_in_r²SCAN_eV": -2.36}], "in_r²SCAN": {"bader_charge_without_and_with_the_hole_e": [-0.48, -1.21], "species'_gain_of_bader_electrons_with_the_hole": 0.6, "range_of_the_like_atoms'_initial-state_shifts_from_this_one_eV": [0.0, 0.07], "correction_for_the_hole's_images_already_included_eV": -0.05}}, {"line": "Ti 2p3/2", "atom": "Ti4", "which_is": "surface Ti bonded to 5 N, and to Ga of the species", "atoms_like_it_with_itself": 1, "bond_lengths_ang": {"N": [2.04, 2.09, 2.13, 2.13, 2.23], "species Ga": [2.6]}, "height_over_the_clean_face's_outermost_heavy_atom_ang": 0.0, "binding_energy_eV": {"r²SCAN": 454.76, "RPBE": 454.71, "PBEsol": 454.69}, "shifts": [{"from": "the substrate's own line", "eV": {"r²SCAN": 0.03, "RPBE": -0.04, "PBEsol": -0.06}, "initial-state_part_in_r²SCAN_eV": -0.07, "final-state_part_in_r²SCAN_eV": 0.1}], "in_r²SCAN": {"bader_charge_without_and_with_the_hole_e": [1.72, 1.35], "correction_for_the_hole's_images_already_included_eV": 0.0}}, {"line": "N 1s", "atom": "N5", "which_is": "surface N bonded to 5 Ti, and to Ga of the species", "atoms_like_it_with_itself": 1, "bond_lengths_ang": {"Ti": [2.08, 2.12, 2.15, 2.15, 2.23], "species Ga": [2.14]}, "height_over_the_clean_face's_outermost_heavy_atom_ang": -0.1, "binding_energy_eV": {"r²SCAN": 396.97, "RPBE": 396.99, "PBEsol": 397.22}, "shifts": [{"from": "the substrate's own line", "eV": {"r²SCAN": -0.24, "RPBE": -0.23, "PBEsol": -0.21}, "initial-state_part_in_r²SCAN_eV": -0.16, "final-state_part_in_r²SCAN_eV": -0.08}], "in_r²SCAN": {"bader_charge_without_and_with_the_hole_e": [-1.75, -1.48], "correction_for_the_hole's_images_already_included_eV": 0.0}}, {"line": "Ti 2p3/2", "atom": "Ti6", "which_is": "surface Ti bonded to 5 N, and to C of the species", "atoms_like_it_with_itself": 1, "bond_lengths_ang": {"N": [2.11, 2.12, 2.13, 2.14, 2.29], "species C": [2.15]}, "height_over_the_clean_face's_outermost_heavy_atom_ang": 0.1, "binding_energy_eV": {"r²SCAN": 455.15, "RPBE": 455.06, "PBEsol": 455.03}, "shifts": [{"from": "the substrate's own line", "eV": {"r²SCAN": 0.42, "RPBE": 0.3, "PBEsol": 0.27}, "initial-state_part_in_r²SCAN_eV": 0.37, "final-state_part_in_r²SCAN_eV": 0.05}], "in_r²SCAN": {"bader_charge_without_and_with_the_hole_e": [1.93, 1.55], "correction_for_the_hole's_images_already_included_eV": 0.0}}], "agreement_of_the_functionals": {"shifts_whose_sign_they_agree_on": 5, "shifts_whose_sign_they_disagree_on": 0, "other_shifts_within_0.1_eV_of_zero_in_one_or_more": 1, "their_mean_span": "0.13 eV, or 7% of the shifts' mean size"}, "clean_face's_top_atoms'_binding_energies_in_r²SCAN_eV": ["N bonded to 5 Ti, 0.0 Å deep: 396.83", "Ti bonded to 5 N, 0.2 Å deep: 454.80", "N bonded to 6 Ti, 2.2 Å deep: 397.44", "Ti bonded to 6 N, 2.2 Å deep: 454.55"], "structure": {"about": "In Å, with z along the outward normal. The atoms with lines are numbered, and the rest of the species and the slab's nearest atoms follow.", "cell_ang": [[10.77, 0.0, 0.0], [0.0, 10.77, 0.0], [0.0, 0.0, 21.0]], "atoms": ["Ga1 0.00 0.00 0.00", "C2 3.08 -4.28 0.29", "C3 1.82 -0.53 0.70", "Ti4 -0.32 1.58 -2.04", "N5 0.12 -0.61 -2.05", "Ti6 3.02 -4.30 -1.86", "C -1.48 -1.20 0.71", "H -2.46 -1.20 0.20", "H -1.70 -0.78 1.69", "H -1.18 -2.24 0.84", "H 3.62 -3.40 0.67", "H 3.60 -5.17 0.68", "H 2.08 -4.26 0.73", "H 2.73 -0.16 0.19", "H 1.87 -0.05 1.69", "H 1.94 -1.61 0.85", "N -0.72 3.58 -2.00", "Ti 0.11 -0.55 -4.13", "N -0.30 1.50 -4.13", "N 2.60 -2.24 -2.04", "Ti 0.53 -2.69 -2.15", "N 5.09 -3.89 -2.03", "N 1.78 1.93 -2.03", "N 3.43 -6.38 -2.03", "N -2.40 1.09 -2.03", "N 0.93 -4.72 -2.02", "Ti 2.22 -0.16 -2.11", "Ti -2.00 -1.01 -2.10", "N 3.01 -4.30 -4.15", "N 4.26 0.26 -2.00", "N -4.04 -1.41 -1.99", "Ti -0.72 3.56 -4.18", "N 0.53 -2.64 -4.14", "Ti 1.37 4.00 -2.15", "Ti -2.80 3.16 -2.15", "N 2.18 -0.17 -4.14", "N -1.96 -0.99 -4.14", "N -1.55 -3.07 -2.02", "Ti -2.35 1.08 -4.16", "Ti 1.76 1.90 -4.16"]}, "run_times": ["the ground state of a slab in VASP, in PBEsol and then RPBE and then r²SCAN (117 atoms): 3,030 s on 16 vCPUs (Intel Xeon).", "a core hole of a slab in VASP, in PBEsol and then RPBE and then r²SCAN, 6 runs (117 atoms): 2,618 to 4,108 s each on 16 vCPUs (AMD EPYC, Intel Xeon)."]}